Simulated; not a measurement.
{"material": "amorphous As₁₉Ge₆Se₇₅", "nominal_atomic_percent": {"As": 19.0, "Ge": 6.0, "Se": 75.0}, "how_its_cells_were_made": "A learned potential (a NEP) cooled 6 melts of about 100 atoms (starting temperature 1200 K) at 0.7 K/ps, under 0.3 GPa, and another, PET-MAD, annealed them. VASP, in r²SCAN+rVV10 without spin, then relaxed each glass's atoms and volume at 0 K. The melts were cooled under a load, which was chosen to bring six trial glasses near their measured densities. So fast a quench leaves more disorder than a real glass has, and the composition may really crystallise or unmix.", "cell": "Number 1 of 6. One cell's values scatter about the glass's.", "atoms_in_the_cell": {"As": 18, "Ge": 6, "Se": 73}, "structure": {"method": "A learned potential's quench, last relaxed in r²SCAN+rVV10 by our DFT code.", "cubic_cell_side_angstrom": 14.27, "positions_angstrom": {"As": [[4.75, 10.22, 11.83], [10.32, 7.61, 0.94], [13.1, 6.28, 2.29], [4.13, 1.61, 9.23], [4.15, 5.48, 6.5], [5.53, 9.36, 5.53], [4.97, 5.21, 12.17], [12.36, 11.57, 9.24], [1.89, 0.05, 2.22], [9.68, 12.74, 6.32], [2.75, 12.02, 4.86], [1.27, 3.56, 1.98], [0.03, 4.7, 10.18], [11.57, 13.06, 12.87], [5.98, 12.66, 9.42], [7.77, 3.04, 13.08], [12.3, 10.67, 5.65], [7.66, 1.69, 9.64]], "Ge": [[11.54, 4.7, 5.68], [8.19, 0.92, 1.5], [0.81, 2.8, 12.66], [4.82, 2.26, 2.06], [8.0, 5.11, 9.93], [11.38, 6.02, 8.86]], "Se": [[2.79, 1.41, 12.64], [9.51, 13.19, 1.22], [6.64, 11.52, 5.21], [7.81, 0.99, 3.87], [6.53, 4.89, 14.0], [13.89, 11.14, 7.39], [1.07, 5.91, 1.46], [3.1, 7.53, 7.29], [7.24, 10.83, 8.49], [7.4, 3.59, 8.2], [1.52, 10.64, 1.36], [3.12, 3.79, 9.38], [13.06, 8.76, 2.21], [13.34, 1.73, 5.16], [13.93, 2.54, 0.47], [5.36, 9.41, 7.94], [9.21, 9.69, 12.31], [5.83, 11.91, 3.09], [13.65, 2.44, 10.83], [9.81, 13.28, 9.97], [13.64, 4.02, 4.73], [2.35, 4.04, 7.16], [3.65, 0.94, 3.63], [10.22, 10.45, 6.87], [5.69, 1.97, 11.04], [7.43, 7.91, 5.82], [2.29, 0.78, 6.88], [0.82, 13.16, 4.01], [2.63, 0.28, 10.59], [5.57, 12.21, 12.94], [11.62, 14.15, 0.72], [11.3, 7.07, 5.61], [2.6, 9.28, 2.93], [8.79, 7.63, 13.34], [8.3, 7.73, 3.66], [3.33, 3.51, 0.68], [9.98, 1.72, 4.38], [12.68, 7.47, 7.49], [9.74, 4.11, 4.26], [9.31, 2.86, 0.68], [9.03, 9.94, 3.11], [7.39, 10.62, 1.66], [5.12, 8.82, 13.77], [0.94, 8.26, 10.0], [13.93, 13.27, 12.33], [1.78, 10.47, 9.91], [10.93, 14.05, 7.98], [12.4, 6.01, 10.96], [11.57, 12.87, 4.83], [11.5, 3.84, 7.9], [3.13, 5.81, 4.33], [9.16, 6.83, 8.77], [2.74, 12.77, 7.19], [0.0, 1.29, 7.27], [3.71, 7.05, 13.16], [13.7, 13.45, 10.0], [9.39, 4.17, 11.62], [10.49, 0.55, 11.6], [11.88, 9.3, 0.26], [2.43, 10.84, 12.1], [10.7, 9.12, 10.58], [6.12, 3.76, 3.44], [1.17, 5.13, 12.27], [6.0, 0.83, 0.53], [5.09, 5.82, 3.02], [2.95, 12.45, 0.99], [2.96, 7.12, 9.63], [7.31, 12.86, 11.46], [11.79, 5.76, 0.36], [12.83, 10.01, 11.05], [1.68, 9.87, 5.04], [6.92, 0.1, 7.97], [6.27, 6.57, 10.65]]}}, "density": {"method": "The volume that VASP's r²SCAN+rVV10 gave after the learned potential's quench.", "known_error": "It was about 4% under the measured density in 32 chalcogenide glasses and films.", "g_per_cm3": 4.31}, "thermal_conductivity": {"method": "Calculated by the harmonic theory of Allen and Feldman, in r²SCAN+rVV10 without spin, by our plane-wave PAW DFT code. That relaxed the cell's atoms again at its volume, to 0.003 eV/Å, and found its force constants by perturbation theory, at 300 eV and Γ. They were interpolated to 4×4×4 wavevectors, with the long-ranged forces of the Born charges. A mode's diffusivity sums its couplings to the others by the heat flux, and we gave that sum's delta function a Gaussian's standard deviation of 0.38 meV, which is four spacings of the lower half of the modes. The modes have Bose–Einstein statistics, and the structure is frozen at every temperature. Anharmonicity, the long free paths of sound waves, any electrons' heat and a film's interfaces are left out.", "known_error": "It usually reads low, and it failed its check on changes. For about 35 chalcogenide glasses and films at room temperature, it gave a median of about 0.75 of the measured value, and 0.6 to 1.15 for eight in ten. Most bulk selenides read about 0.7, as did Ge₂Sb₂Te₅, the best-measured film, while one laboratory's films and two Te-rich glasses mostly read high. It followed the changes among bulk Ge–Ga–Se glasses, but among like tellurides it did worse than assuming none. Other temperatures are unchecked, and many such glasses soften or crystallise below 600 K.", "at_300_k_w_per_m_k": 0.132, "along_x_y_and_z_at_300_k_w_per_m_k": [0.136, 0.135, 0.124], "by_temperature_w_per_m_k": {"100 K": 0.12, "150 K": 0.126, "200 K": 0.129, "250 K": 0.131, "300 K": 0.132, "400 K": 0.132, "500 K": 0.133, "600 K": 0.133}}, "dielectric_response": {"method": "Perturbation theory in r²SCAN+rVV10 by our DFT code, on one shifted k-point, with the ions' part from the harmonic modes at Γ. One soft mode can dominate that part in a cell.", "known_error": "These weren't checked against measurements, and defect levels in a quenched cell's gap can inflate them. In 99 chalcogenide cells the electronic constant was a median 6% above that of a method in VASP, and the static one 9%.", "electronic_dielectric_constant": 7.07, "static_dielectric_constant": 8.95, "mean_born_charges_e": {"As": 1.6, "Ge": 2.56, "Se": -0.61}}, "run_times": ["r²SCAN+rVV10 relaxation, perturbation theory with a field and Allen–Feldman sums in our DFT code (97 atoms): 999 s on 16 vCPUs (AMD EPYC)."]}